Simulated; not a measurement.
{"material": "amorphous Sc₀.₉Al₀.₁O₁.₅ on monolayer MoS₂", "family": "amorphous insulators on monolayer channels", "design": {"channel": "MoS2", "host": "Sc", "guest": "Al", "share": 0.1, "nitrogen": 0}, "what": "one periodic stack of amorphous Sc₀.₉Al₀.₁O₁.₅ and monolayer MoS₂, with two interfaces", "formula": "Al5Mo12Sc43H8O76S24", "method": "A stack is periodic, with one perfect trigonal prismatic sheet of 12 formula units between the two faces of a film of the insulator. The film was melted and quenched alone by the learned potential PET-MAD, with every mass set to 25 u, and four hydrogens on each face, which extra anions balance (two H₂O in an oxide). Restraints kept it within 21 Å, the anions apart, and each hydrogen on an anion near its face. That potential, with D3's dispersion, laid the sheet on the film and set the stack's height. Then r²SCAN+rVV10 relaxed its atoms for up to about eight steps at Γ, and r²SCAN at one other k-point lined up the sheet and the film's middle by the potentials at their atoms. The insulator's edges are medians over 6 cells of the glass alone, which PET-MAD quenched and r²SCAN relaxed. They are from PBE0 with 1/ε∞ of exact exchange, in one snapshot of PET-MAD's zero-point and 300 K vibrations. The sheet is cut from the 2H crystal, as r²SCAN+rVV10 relaxes that. Its edges are the free sheet's in HSE06, each moved as spin–orbit coupling moves r²SCAN's. The code is our DFT code, but for the crystal, the spin–orbit shifts and the glass's ε∞, which are VASP's.", "check_against_measurements": {"summary": "This method failed its check, against 20 barriers for holes by photoemission on MoS₂ and WS₂ of one or more layers. A change of insulator was 1.31 eV off (root mean square), where 0.5 was allowed and predicting no change gives 1.28. The values were 1.0 eV off, and the worst, one each of TiO₂ and ZnO, 2.5 eV. Three changes of channel on silica were 0.95 eV off, against 0.57. Six conduction edges by internal photoemission were from 0.4 eV too low to 1.4 eV too high. These figures are from before hydrogen was tethered to the anions in the melt. The channel's gap, which the barrier for electrons subtracts, is unchecked, as are the density, the permittivity and the bonds.", "properties": {}}, "caveats": ["The barriers rest on the dipoles of the film's faces, which the potential and the assumed amount of hydrogen set, and the standard errors leave that out. The potential feels no long-range field, and nothing keeps a film unpolarised. So a stack's barriers are for the film's middle, between faces whose own can differ by 2 eV. An insulator that is grown on a sheet may meet it quite differently, and its screening of the sheet's gap isn't included.", "A stack has a gap if r²SCAN gives it over 0.3 eV at its one k-point. The others are averaged in, and the mean is unsound if they are the majority.", "By our own rule, a cell is partly crystallised if its cations' strongest Bragg peak is over half a perfect crystal's. Glassy ones have 0.15 to 0.4 of it, and some lie between.", "The hybrid's gaps of these glasses can miss those of real films by about 2 eV either way. Silica's is 9.9 eV against a measured 8.9 (Afanas'ev and Stesmans, 2000).", "The quick quench leaves defects in some films, such as molecules of water, or silicon with under four anions."], "this_stack": {"electron_barrier_ev": 2.373, "hole_barrier_ev": 1.498, "r2scan_gap_at_one_k_point_ev": 2.05}, "mean_of_all_stacks": {"electron_barrier_ev": 2.825, "hole_barrier_ev": 1.046, "percent_with_a_gap": 100.0}, "partly_crystallised": false, "strongest_bragg_peak_of_the_cations": 0.355, "closest_pair_across_without_hydrogen": {"atoms": "S–O", "angstrom": 2.81}, "hydrogens_on_no_anion": 0, "quench_ps": 15.0, "structure_from_learned_potential": {"lattice_angstrom": [[11.0, 0.0, 0.0], [-5.5, 9.526, 0.0], [0.0, 0.0, 22.941]], "sites_fractional": [["Mo", 0.168, 0.7049, 0.0592], ["S", 0.8335, 0.3718, 0.9911], ["S", 0.8333, 0.3717, 0.1258], ["Mo", 0.3335, 0.0385, 0.0584], ["S", 0.0007, 0.7061, 0.9918], ["S", 0.9996, 0.7062, 0.1259], ["Mo", 0.1693, 0.2058, 0.0581], ["S", 0.8325, 0.8761, 0.994], ["S", 0.8333, 0.8723, 0.1279], ["Mo", 0.3333, 0.5373, 0.0587], ["S", 0.0, 0.2048, 0.991], ["S", 0.004, 0.2078, 0.127], ["Mo", 0.4993, 0.8712, 0.0605], ["S", 0.1679, 0.5392, 0.9907], ["S", 0.1681, 0.5385, 0.1265], ["Mo", 0.4999, 0.3718, 0.0581], ["S", 0.1672, 0.0382, 0.9904], ["S", 0.1689, 0.0405, 0.1262], ["Mo", 0.6667, 0.7054, 0.0599], ["S", 0.3349, 0.3729, 0.9899], ["S", 0.3345, 0.3717, 0.1262], ["Mo", 0.8341, 0.0402, 0.0611], ["S", 0.5006, 0.7055, 0.9927], ["S", 0.4987, 0.7032, 0.1277], ["Mo", 0.666, 0.205, 0.0592], ["S", 0.3343, 0.871, 0.9915], ["S", 0.3319, 0.8722, 0.1273], ["Mo", 0.8323, 0.5381, 0.0587], ["S", 0.5005, 0.2049, 0.9905], ["S", 0.499, 0.2055, 0.126], ["Mo", 0.0008, 0.8745, 0.0594], ["S", 0.6673, 0.5403, 0.991], ["S", 0.6658, 0.5372, 0.1264], ["Mo", 0.0018, 0.3728, 0.0586], ["S", 0.6677, 0.0379, 0.9935], ["S", 0.6661, 0.0396, 0.1282], ["Al", 0.1463, 0.388, 0.4487], ["O", 0.7632, 0.8064, 0.6815], ["O", 0.852, 0.6849, 0.5491], ["O", 0.5628, 0.5626, 0.5405], ["Al", 0.0964, 0.9087, 0.6723], ["O", 0.8852, 0.7005, 0.7884], ["Sc", 0.0965, 0.7616, 0.7858], ["O", 0.1477, 0.0965, 0.324], ["O", 0.886, 0.843, 0.4488], ["Sc", 0.5696, 0.7341, 0.722], ["O", 0.0029, 0.5489, 0.2379], ["Sc", 0.4784, 0.73, 0.4634], ["O", 0.5459, 0.2037, 0.636], ["O", 0.3402, 0.422, 0.295], ["O", 0.0084, 0.1905, 0.4396], ["Sc", 0.1792, 0.6694, 0.5145], ["O", 0.5148, 0.8823, 0.7601], ["O", 0.6898, 0.5179, 0.6369], ["Sc", 0.7173, 0.6472, 0.4781], ["O", 0.2162, 0.3645, 0.5282], ["Al", 0.9873, 0.9793, 0.2918], ["Sc", 0.9917, 0.7449, 0.3897], ["O", 0.2312, 0.4655, 0.838], ["O", 0.5189, 0.6997, 0.6338], ["O", 0.3877, 0.3653, 0.626], ["O", 0.7561, 0.5525, 0.2629], ["O", 0.8737, 0.0352, 0.3227], ["Sc", 0.3833, 0.53, 0.5792], ["Sc", 0.9242, 0.9119, 0.8123], ["Sc", 0.6927, 0.386, 0.3204], ["Al", 0.3147, 0.9447, 0.4437], ["Sc", 0.8931, 0.0253, 0.6561], ["O", 0.4949, 0.6095, 0.8538], ["O", 0.6901, 0.024, 0.6471], ["O", 0.4072, 0.2195, 0.5317], ["O", 0.7328, 0.4173, 0.7376], ["O", 0.1594, 0.9301, 0.4186], ["O", 0.0849, 0.7151, 0.3229], ["O", 0.8962, 0.8097, 0.3307], ["O", 0.2137, 0.8976, 0.7223], ["O", 0.9631, 0.7329, 0.6614], ["O", 0.8973, 0.9351, 0.5849], ["O", 0.1951, 0.0122, 0.6121], ["Sc", 0.3832, 0.0389, 0.5822], ["O", 0.3263, 0.6092, 0.7391], ["Sc", 0.44, 0.5334, 0.3612], ["O", 0.0416, 0.0087, 0.7179], ["O", 0.2925, 0.2776, 0.4103], ["Sc", 0.8976, 0.561, 0.6058], ["O", 0.5077, 0.2402, 0.275], ["Sc", 0.0642, 0.2655, 0.8331], ["O", 0.7747, 0.388, 0.5523], ["O", 0.5373, 0.8823, 0.8776], ["O", 0.896, 0.0762, 0.8341], ["Sc", 0.0065, 0.5003, 0.3255], ["O", 0.8261, 0.3112, 0.3127], ["O", 0.1046, 0.6412, 0.5934], ["Sc", 0.3984, 0.7153, 0.8289], ["O", 0.0681, 0.335, 0.7469], ["Sc", 0.5408, 0.8701, 0.5882], ["Sc", 0.9663, 0.7188, 0.2561], ["O", 0.8582, 0.5241, 0.3806], ["Sc", 0.6284, 0.2805, 0.8063], ["O", 0.5633, 0.0488, 0.5412], ["O", 0.2116, 0.2118, 0.835], ["O", 0.6048, 0.6764, 0.418], ["Sc", 0.2176, 0.196, 0.5688], ["Sc", 0.6916, 0.0087, 0.8162], ["O", 0.4557, 0.1117, 0.4254], ["Sc", 0.4692, 0.2934, 0.4423], ["O", 0.6579, 0.4425, 0.4734], ["Sc", 0.2336, 0.6772, 0.6688], ["O", 0.2542, 0.8944, 0.5178], ["Sc", 0.607, 0.0658, 0.4541], ["O", 0.6652, 0.1641, 0.8647], ["O", 0.0611, 0.3984, 0.38], ["O", 0.0689, 0.5812, 0.7275], ["O", 0.0054, 0.903, 0.2291], ["O", 0.0932, 0.062, 0.5058], ["O", 0.5695, 0.4081, 0.8426], ["O", 0.4142, 0.8596, 0.4361], ["O", 0.0177, 0.6735, 0.4714], ["O", 0.5841, 0.5594, 0.7435], ["O", 0.0533, 0.4552, 0.4963], ["Al", 0.1515, 0.525, 0.7837], ["Sc", 0.0391, 0.8596, 0.5164], ["Sc", 0.2187, 0.357, 0.6891], ["O", 0.3724, 0.6967, 0.5392], ["Sc", 0.7502, 0.8522, 0.3696], ["Sc", 0.5854, 0.3917, 0.5646], ["Sc", 0.0455, 0.3573, 0.5777], ["O", 0.5717, 0.7285, 0.317], ["O", 0.7622, 0.2502, 0.4306], ["O", 0.7121, 0.8256, 0.7932], ["Sc", 0.722, 0.7335, 0.5982], ["O", 0.2185, 0.499, 0.6327], ["Sc", 0.242, 0.0912, 0.7721], ["O", 0.2049, 0.6886, 0.8267], ["Sc", 0.7879, 0.6343, 0.7135], ["Sc", 0.5314, 0.0373, 0.7069], ["O", 0.3197, 0.5459, 0.4301], ["Sc", 0.3828, 0.4069, 0.8215], ["Sc", 0.521, 0.3538, 0.6948], ["O", 0.7197, 0.1658, 0.7537], ["O", 0.4615, 0.1598, 0.7553], ["O", 0.3386, 0.3071, 0.7388], ["Sc", 0.8725, 0.0202, 0.503], ["Sc", 0.3445, 0.2584, 0.3143], ["O", 0.7274, 0.9881, 0.4253], ["Sc", 0.8571, 0.4427, 0.4639], ["O", 0.964, 0.4094, 0.8226], ["O", 0.833, 0.7815, 0.886], ["O", 0.5337, 0.3986, 0.3632], ["O", 0.8718, 0.174, 0.5514], ["Sc", 0.1195, 0.0968, 0.4137], ["O", 0.663, 0.8367, 0.5277], ["O", 0.3939, 0.8896, 0.6389], ["O", 0.1187, 0.9333, 0.8252], ["Sc", 0.8789, 0.2003, 0.3727], ["Sc", 0.6759, 0.6292, 0.8343], ["O", 0.0817, 0.2146, 0.6306], ["O", 0.9005, 0.3624, 0.6416], ["Sc", 0.7286, 0.2027, 0.5954], ["Sc", 0.8872, 0.362, 0.7284], ["H", 0.6875, 0.5828, 0.263], ["H", 0.507, 0.1928, 0.2397], ["H", 0.5529, 0.7481, 0.2783], ["H", 0.9438, 0.4712, 0.2128], ["H", 0.9486, 0.4512, 0.8566], ["H", 0.6189, 0.132, 0.9017], ["H", 0.5676, 0.8476, 0.9099], ["H", 0.9006, 0.7642, 0.9054]]}, "structure_after_r2scan": {"lattice_angstrom": [[11.0, 0.0, 0.0], [-5.5, 9.526, 0.0], [0.0, 0.0, 22.941]], "sites_fractional": [["Mo", 0.1301, 0.7151, 0.0595], ["S", 0.7944, 0.3821, 0.9909], ["S", 0.7947, 0.382, 0.1269], ["Mo", 0.2944, 0.0489, 0.0587], ["S", 0.9636, 0.7159, 0.9925], ["S", 0.9616, 0.7151, 0.1267], ["Mo", 0.1295, 0.216, 0.0581], ["S", 0.7947, 0.886, 0.9928], ["S", 0.7959, 0.8833, 0.1286], ["Mo", 0.2952, 0.5477, 0.0587], ["S", 0.961, 0.2157, 0.9908], ["S", 0.9648, 0.2181, 0.1274], ["Mo", 0.461, 0.8821, 0.0605], ["S", 0.129, 0.5491, 0.9905], ["S", 0.1309, 0.5484, 0.1267], ["Mo", 0.462, 0.3827, 0.0583], ["S", 0.1275, 0.0479, 0.9902], ["S", 0.1295, 0.0513, 0.1267], ["Mo", 0.6292, 0.7169, 0.0599], ["S", 0.2959, 0.3825, 0.9898], ["S", 0.2955, 0.3814, 0.1267], ["Mo", 0.7954, 0.0503, 0.0608], ["S", 0.4614, 0.7159, 0.9924], ["S", 0.4609, 0.714, 0.128], ["Mo", 0.6277, 0.2159, 0.0597], ["S", 0.2962, 0.8819, 0.9912], ["S", 0.2942, 0.883, 0.1279], ["Mo", 0.7944, 0.5484, 0.0592], ["S", 0.4619, 0.2151, 0.9905], ["S", 0.4601, 0.216, 0.127], ["Mo", 0.9619, 0.884, 0.0597], ["S", 0.6297, 0.5514, 0.9909], ["S", 0.6276, 0.5484, 0.1271], ["Mo", 0.9626, 0.3833, 0.0589], ["S", 0.6278, 0.0485, 0.9936], ["S", 0.6277, 0.0498, 0.1287], ["Al", 0.1548, 0.385, 0.4486], ["O", 0.7746, 0.8037, 0.6805], ["O", 0.862, 0.6796, 0.5492], ["O", 0.5726, 0.5586, 0.54], ["Al", 0.1085, 0.9078, 0.673], ["O", 0.8966, 0.701, 0.7889], ["Sc", 0.1081, 0.7613, 0.7859], ["O", 0.1544, 0.0885, 0.3227], ["O", 0.896, 0.8408, 0.4488], ["Sc", 0.581, 0.7333, 0.722], ["O", 0.9907, 0.5408, 0.2367], ["Sc", 0.4873, 0.7237, 0.4636], ["O", 0.5568, 0.2007, 0.6362], ["O", 0.3527, 0.4141, 0.2946], ["O", 0.0196, 0.1887, 0.4389], ["Sc", 0.1895, 0.6673, 0.5143], ["O", 0.5283, 0.8841, 0.7611], ["O", 0.7006, 0.5159, 0.637], ["Sc", 0.7275, 0.6434, 0.4778], ["O", 0.2258, 0.3606, 0.5278], ["Al", 0.9925, 0.9762, 0.2912], ["Sc", 0.0016, 0.7414, 0.3895], ["O", 0.2482, 0.4703, 0.8376], ["O", 0.5294, 0.6962, 0.6336], ["O", 0.3984, 0.3615, 0.6255], ["O", 0.7503, 0.5438, 0.2638], ["O", 0.882, 0.0331, 0.323], ["Sc", 0.3932, 0.5256, 0.5794], ["Sc", 0.9393, 0.9163, 0.8105], ["Sc", 0.7007, 0.3805, 0.3222], ["Al", 0.3243, 0.9409, 0.4439], ["Sc", 0.902, 0.0192, 0.655], ["O", 0.511, 0.6142, 0.8523], ["O", 0.7011, 0.0196, 0.6469], ["O", 0.4181, 0.216, 0.5319], ["O", 0.7479, 0.4186, 0.7373], ["O", 0.17, 0.9254, 0.4178], ["O", 0.0895, 0.7109, 0.3209], ["O", 0.9039, 0.8068, 0.331], ["O", 0.2283, 0.9013, 0.7231], ["O", 0.976, 0.7311, 0.6625], ["O", 0.9068, 0.9289, 0.5833], ["O", 0.2036, 0.0079, 0.6116], ["Sc", 0.3931, 0.035, 0.5824], ["O", 0.3418, 0.6133, 0.7396], ["Sc", 0.4519, 0.529, 0.3601], ["O", 0.0512, 0.0062, 0.7181], ["O", 0.3019, 0.2654, 0.4087], ["Sc", 0.9087, 0.5578, 0.6063], ["O", 0.5156, 0.2213, 0.2817], ["Sc", 0.0822, 0.27, 0.8335], ["O", 0.7856, 0.3845, 0.5528], ["O", 0.5641, 0.882, 0.8789], ["O", 0.9137, 0.0811, 0.8315], ["Sc", 0.0139, 0.4974, 0.3242], ["O", 0.8359, 0.3076, 0.3123], ["O", 0.1154, 0.6379, 0.5934], ["Sc", 0.4125, 0.7194, 0.8292], ["O", 0.0851, 0.3375, 0.7471], ["Sc", 0.5506, 0.8663, 0.5881], ["Sc", 0.9591, 0.7123, 0.2572], ["O", 0.8673, 0.5205, 0.3799], ["Sc", 0.6453, 0.2839, 0.8066], ["O", 0.5731, 0.0451, 0.5417], ["O", 0.2301, 0.2173, 0.8348], ["O", 0.6151, 0.6728, 0.4177], ["Sc", 0.2275, 0.1917, 0.5675], ["Sc", 0.7086, 0.0113, 0.815], ["O", 0.4658, 0.1076, 0.4263], ["Sc", 0.4785, 0.2888, 0.4431], ["O", 0.6693, 0.4391, 0.4735], ["Sc", 0.2456, 0.6742, 0.6681], ["O", 0.2628, 0.8908, 0.5178], ["Sc", 0.6165, 0.0617, 0.4545], ["O", 0.6771, 0.1619, 0.8635], ["O", 0.0694, 0.3984, 0.3805], ["O", 0.0831, 0.5818, 0.7273], ["O", 0.9981, 0.8951, 0.2277], ["O", 0.103, 0.0581, 0.5051], ["O", 0.5857, 0.4119, 0.8415], ["O", 0.4229, 0.8546, 0.4372], ["O", 0.0259, 0.6694, 0.4714], ["O", 0.5946, 0.5587, 0.7439], ["O", 0.0631, 0.4518, 0.4967], ["Al", 0.1676, 0.5271, 0.783], ["Sc", 0.0474, 0.8559, 0.5178], ["Sc", 0.2278, 0.3484, 0.6875], ["O", 0.3815, 0.6919, 0.5393], ["Sc", 0.7579, 0.849, 0.3697], ["Sc", 0.5965, 0.3886, 0.5645], ["Sc", 0.0553, 0.3532, 0.5774], ["O", 0.5808, 0.7248, 0.3162], ["O", 0.7705, 0.2472, 0.4302], ["O", 0.7277, 0.8285, 0.7911], ["Sc", 0.731, 0.7289, 0.5977], ["O", 0.2285, 0.4936, 0.6332], ["Sc", 0.259, 0.0922, 0.7733], ["O", 0.218, 0.69, 0.8266], ["Sc", 0.7994, 0.6325, 0.7136], ["Sc", 0.543, 0.0366, 0.7073], ["O", 0.3305, 0.5376, 0.4301], ["Sc", 0.4006, 0.4131, 0.819], ["Sc", 0.5332, 0.3511, 0.6945], ["O", 0.734, 0.1668, 0.7522], ["O", 0.4778, 0.1621, 0.7557], ["O", 0.3514, 0.3046, 0.7377], ["Sc", 0.8809, 0.0153, 0.5022], ["Sc", 0.3531, 0.2489, 0.3158], ["O", 0.738, 0.9855, 0.4255], ["Sc", 0.8669, 0.4392, 0.4639], ["O", 0.9788, 0.41, 0.8224], ["O", 0.8437, 0.7917, 0.8862], ["O", 0.5437, 0.3962, 0.3642], ["O", 0.881, 0.1698, 0.5507], ["Sc", 0.1255, 0.0891, 0.4128], ["O", 0.6715, 0.8319, 0.527], ["O", 0.4045, 0.8867, 0.6391], ["O", 0.1319, 0.9344, 0.8257], ["Sc", 0.8883, 0.1983, 0.3727], ["Sc", 0.6926, 0.6336, 0.8346], ["O", 0.0903, 0.208, 0.6295], ["O", 0.912, 0.3585, 0.6416], ["Sc", 0.7392, 0.199, 0.5957], ["Sc", 0.9015, 0.361, 0.7284], ["H", 0.6773, 0.5684, 0.2634], ["H", 0.5138, 0.1558, 0.2535], ["H", 0.5625, 0.744, 0.2773], ["H", 0.9222, 0.4601, 0.2153], ["H", 0.9653, 0.4553, 0.8557], ["H", 0.6338, 0.1245, 0.9007], ["H", 0.6028, 0.8366, 0.9025], ["H", 0.9124, 0.7778, 0.9068]]}, "definitions": "The barrier for holes is the channel's valence edge less the insulator's, and that for electrons is the insulator's conduction edge less the channel's. By our own rule, the glass's valence edge passes over one filled level for every 20 anions, which in oxides usually puts it 0.2 to 0.7 eV under the highest, and with nitrogen can put it further. Its conduction edge passes over up to as many empty levels that are spread over fewer than ten atoms.", "run_times": ["r²SCAN and HSE06 on the channel in our DFT code, 2 runs (3 to 12 atoms): 8 to 30 s each on 16 vCPUs (AMD EPYC, Intel Xeon).", "melt, quench and vibrations of the glass with PET-MAD, 6 runs (105 atoms): 1,690 to 1,758 s each on 4 vCPUs (AMD EPYC).", "r²SCAN relaxation of the glass in our DFT code, 6 runs (105 atoms): 90 to 302 s each on 16 vCPUs (AMD EPYC, Intel Xeon).", "levels of the glass in our DFT code, once with HSE06 and twice with dielectric-dependent PBE0, 6 runs (105 atoms): 228 to 776 s each on 16 vCPUs (AMD EPYC, Intel Xeon).", "melt and quench of the film with PET-MAD, 16 runs (132 atoms): 1,525 to 1,993 s each on 4 vCPUs (AMD EPYC).", "relaxation of the sheet on the film with PET-MAD and D3, 16 runs (168 atoms): 398 to 735 s each on 4 vCPUs (AMD EPYC).", "r²SCAN+rVV10 relaxation of the stack in our DFT code, 16 runs (168 atoms): 62 to 226 s each on 16 vCPUs (AMD EPYC, Intel Xeon)."]}